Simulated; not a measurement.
{"formula": "Li4Ba3Sb4", "space_group": "Immm", "property": "Seebeck coefficient against doping and temperature", "of": {"carriers": "electrons"}, "method": {"name": "Boltzmann equation at a constant relaxation time, on HSE06's bands with spin–orbit coupling, as our own script fitted them to its levels and r²SCAN's", "program": "The DFT code and BoltzTraP2 26.3.1", "known_error": "In our tests on five undoped semimetals at 300 K, it had the wrong sign in two, and missed the measured coefficients by 8 to 79 μV/K, while it gave another, Fe₂VAl, a false gap of about 1 eV. In later tests with the DFT code on ScAs and WSi₂, whose bands overlap by over 1 eV, it had the right signs, and missed their small coefficients by up to 7 μV/K. Our only test on a doped crystal whose bands overlap by over 0.1 eV in r²SCAN was Cu₃SbSe₄, which is really a semiconductor, and there it missed measured coefficients by up to 370 μV/K. Our checks add no k-points between the lines that a note describes, so a value can occasionally be off by several times what they show, above all where many bands cross near an edge, as in a supercell."}, "notes": ["Each mass is that of one parabolic band with as many electrons and the same conductivity or Seebeck coefficient. Those are of the electrons alone, and count the undoped crystal's own among them.", "While one sign of carrier conducts, the coefficient depends on how the relaxation time changes with energy, and not on its length. The second set of values has scattering in proportion to the density of states, which in doped crystals missed measurements by more, nearly always falling short, and sometimes had the wrong sign.", "Doping only moves the Fermi level in the static crystal's bands, which is crude at 10²¹ per cm³. Phonon drag and polarons are left out, and whether the crystal can be so doped or so heated isn't calculated."], "caution": "Some of these results are doubtful; see the notes after them.", "values": {"net_doping_per_cm3": [1e+18, 1e+19, 1e+20, 1e+21], "seebeck_coefficient_microvolt_per_K": {"300 K": [-23, -90, -97, null], "600 K": [-5, -26, -112, null], "900 K": [-7, -16, -84, null]}, "seebeck_coefficient_with_scattering_by_density_of_states_microvolt_per_K": {"300 K": [27, -18, -90, null], "600 K": [-26, -39, -102, null], "900 K": [-54, -60, -95, null]}, "seebeck_coefficient_by_axis_microvolt_per_K": {"a": {"300 K": [81, 14, -97, null], "600 K": [96, 78, -75, null], "900 K": [98, 89, -9, null]}, "b": {"300 K": [-70, -127, -97, null], "600 K": [-63, -80, -124, null], "900 K": [-72, -79, -115, null]}, "c": {"300 K": [247, null, null, null], "600 K": [318, 326, null, null], "900 K": [294, 299, 350, null]}}, "conductivity_over_relaxation_time_1e18_per_ohm_m_s": {"300 K": [1.7, 1.9, 7.8, null], "600 K": [5.2, 5.3, 8.7, null], "900 K": [9.3, 9.4, 11, null]}, "conductivity_over_relaxation_time_by_axis_1e18_per_ohm_m_s": {"a": {"300 K": [1.5, 1.3, 4.0, null], "600 K": [4.4, 4.3, 5.0, null], "900 K": [8.1, 7.9, 7.5, null]}, "b": {"300 K": [3.6, 4.3, 19, null], "600 K": [11, 11, 21, null], "900 K": [19, 19, 26, null]}, "c": {"300 K": [0.088, null, null, null], "600 K": [0.53, 0.46, null, null], "900 K": [1.3, 1.2, 0.56, null]}}, "undoped_seebeck_coefficient_microvolt_per_K": {"300 K": -14, "600 K": -3, "900 K": -6}, "undoped_seebeck_coefficient_with_scattering_by_density_of_states_microvolt_per_K": {"300 K": 31, "600 K": -25, "900 K": -54}, "undoped_seebeck_coefficient_by_axis_microvolt_per_K": {"a": {"300 K": 88, "600 K": 98, "900 K": 99}, "b": {"300 K": -62, "600 K": -61, "900 K": -72}, "c": {"300 K": 248, "600 K": 317, "900 K": 293}}, "undoped_conductivity_over_relaxation_time_1e18_per_ohm_m_s": {"300 K": 1.7, "600 K": 5.2, "900 K": 9.3}, "undoped_conductivity_over_relaxation_time_by_axis_1e18_per_ohm_m_s": {"a": {"300 K": 1.5, "600 K": 4.5, "900 K": 8.1}, "b": {"300 K": 3.6, "600 K": 11, "900 K": 19}, "c": {"300 K": 0.092, "600 K": 0.54, "900 K": 1.3}}, "undoped_carriers_of_each_sign_per_cm3": {"300 K": 1e+19, "600 K": 3.4e+19, "900 K": 6.8e+19}, "fermi_level_above_the_conduction_band_bottom_eV": {"300 K": [-0.02, -0.01, 0.07, null], "600 K": [-0.03, -0.02, 0.06, null], "900 K": [-0.02, -0.01, 0.05, null]}, "conductivity_mass_in_electron_masses": {"300 K": [0.35, 0.35, 0.36, null], "600 K": [0.37, 0.37, 0.37, null], "900 K": [0.38, 0.38, 0.39, null]}, "seebeck_mass_in_electron_masses": {"300 K": [0.94, 0.93, 0.77, null], "600 K": [0.74, 0.73, 0.68, null], "900 K": [0.64, 0.63, 0.61, null]}, "highest_power_factor_over_relaxation_time_1e10_W_per_m_K2_s": {"300 K": 7.9, "600 K": 13, "900 K": 17}, "doping_at_that_power_factor_per_cm3": {"300 K": 7e+19, "600 K": 2e+20, "900 K": 3e+20}, "seebeck_coefficient_at_that_power_factor_microvolt_per_K": {"300 K": -120, "600 K": -100, "900 K": -91}, "gap_of_these_bands_eV": 0.02}, "structure": {"cell": {"a": 5.006, "b": 7.627, "c": 16.466}, "sites": [["Li", "8l", 0, 0.3065, 0.3246], ["Ba", "2a", 0, 0, 0], ["Ba", "4j", 0.5, 0, 0.3677], ["Sb", "4h", 0, 0.1854, 0.5], ["Sb", "4i", 0, 0, 0.2131]], "relaxed_in": "r²SCAN+rVV10", "starting_structure": "a calculated one from the Materials Project"}, "ground_state": {"method": "r²SCAN+rVV10", "program": "dft", "energy_above_hull_meV_per_atom": 0, "magnetic_order": "none"}, "notes_on_the_results": {"notes": ["The bands are r²SCAN's, corrected by a fit to HSE06's own levels at 37 k-points. Near the edges the fit misses a point that is left out of it by about 4 meV, on average.", "The bands have a gap of 0.02 eV, against an overlap of 0.11 eV in r²SCAN with spin–orbit coupling. A narrow gap or an overlap can change much with the method, and these results with it. HSE06 was made self-consistent on a thin k-mesh, which can widen a narrow gap by about 0.05 eV.", "Within 0.3 eV of their bottom, the conduction bands have minima at the zone-boundary point k = (0, 0.5, 0.5) (one valley). Here k is in the reciprocal axes of the conventional cell. Valleys with a barrier of under 15 meV between them count as one. Where two bands cross, the interpolation can make the crossing look like a valley.", "The sums count the calculated bands' states within 1.2 eV of the band edges, with BoltzTraP2's limit on the Fermi function's argument (fd._FD_XMAX) set to 60. For the second set, our script finds the mean squared velocity at each energy in bins of 0.005 meV, on up to eight randomly shifted k-meshes.", "BoltzTraP2 interpolated the bands from 435 k-points that symmetry leaves distinct, and misses further points near the edges by about 2 meV. The crystal's lattice planes lie up to 8.2 Å apart, so each k-point near a band edge was put on a line of 12 across the zone, at right angles to those planes. As a check, the sums were repeated with lines of half as many, and with a Fourier series that is smoother from one line to the next, and on a coarser mesh of the interpolated bands, each time with other random shifts. That changes the given tables of Seebeck coefficients and conductivities by 1% or less, with a coefficient's size taken as at least 86 μV/K and at most 500. The values along an axis are null wherever it conducts under 2% as well as the best, since the fit's errors of a few meV can exceed the bands' own dispersion along it.", "If the real crystal has a gap, even HSE06 may leave it too narrow or closed, since the structure was relaxed without one, which can move the bonds that set it.", "The undoped crystal's own electrons and holes change the coefficient by 10 μV/K or more up to 10¹⁹ per cm³ at 300 K, up to 10²⁰ at 600 K and up to 10²⁰ at 900 K, and the second set's often at heavier doping and lower temperature too. Those values hang on the gap, and on giving electrons and holes the same relaxation time.", "The undoped values hang on the gap, and the coefficient above all on the assumption that electrons and holes have the same relaxation time. At 300 K the two sets disagree even in its sign, so the bands alone don't settle it.", "A Seebeck coefficient is also null where the Fermi level would lie over 0.5 eV beyond the gap, which wasn't calculated.", "The values without an axis are for grains of all orientations side by side. It can conduct under 5% as well along c as it does at best, so the coefficient there is of little use, and a few carriers of the other sign can set it.", "The highest power factor is sought among the dopings of 10¹⁷ to 10²¹ per cm³ that give the coefficient the carriers' own sign, and leave the Fermi level within 0.5 eV of the gap. At 900 K its coefficient is under 100 μV/K in size, so the carriers' own conduction of heat would leave a poor thermoelectric.", "The remaining notes are on the crystal's structure and ground state.", "The ground state's bands, in r²SCAN+rVV10, touch or overlap only slightly, and that functional can close a real gap."]}, "run_times": {"this_property": ["r²SCAN single point, 2 runs (11 atoms): 5 s (36 k-points) and 9 s (135 k-points) on 4 vCPUs (AMD EPYC).", "r²SCAN single point (11 atoms, 320 k-points): 16 s on 16 vCPUs (Intel Xeon).", "r²SCAN single point with band energies, 2 runs (11 atoms, 135 k-points): 15 s (bands at 136 k-points) and 15 s (bands at 408 k-points) on 16 vCPUs (Intel Xeon).", "r²SCAN single point with band energies (11 atoms, 135 k-points, bands at 11 k-points): 9 s on 4 vCPUs (AMD EPYC).", "r²SCAN+SOC single point with band energies, 5 runs (11 atoms, 200 k-points): from 25 s (bands at 30 k-points) to 93 s (bands at 125 k-points) on 16 vCPUs (Intel Xeon), summing to 4.8 min.", "Gaussian-process model of a hybrid's correction to the bands, 3 runs: 1 s each on 4 vCPUs (AMD EPYC), summing to 3 s.", "HSE06+SOC single point with band energies, 2 runs (11 atoms, 15 k-points, light settings): 95 s (bands at 13 k-points) and 2.2 min (bands at 18 k-points) on 16 vCPUs (Intel Xeon).", "r²SCAN+SOC single point with band energies, 2 runs (11 atoms, 200 k-points): 65 s (bands at 81 k-points) and 4.5 min (bands at 80 k-points) on 16 vCPUs (Intel Xeon).", "BoltzTraP2, band interpolation and Boltzmann transport, 4 runs (11 atoms, 6 bands): from 7 s to 23 s (both of those: 435 irreducible k-points) on 4 vCPUs (AMD EPYC), summing to 47 s.", "BoltzTraP2, band interpolation and search for valleys (11 atoms, 6 bands, 280 irreducible k-points): 4 s on 4 vCPUs (AMD EPYC).", "Together these used 4.1 vCPU-hours."]}}